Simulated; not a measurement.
{"formula": "PdAg5", "space_group": "Immm", "property": "optical response and colour of a metal", "method": {"name": "r²SCAN", "program": "dft", "known_error": "In our tests on 21 metals, its reflectance near 633 nm missed the measured one by 4 percentage points in the median, but by 19 to 28 in copper, TiN and AuAl₂, and in an earlier test by 38 in VN."}, "notes": ["The spectrum is that of independent particles, without local fields or spin–orbit coupling. The free electrons' damping isn't calculated, but taken as 0.1 eV. The transitions between bands are smeared by 0.1 eV, and their lifetimes, which would smooth peaks and dips, are left out.", "A reflectance is a flat surface's at normal incidence, and the colour is that of its mirror reflection in daylight. They and ε are means over polarisations. The film is free-standing and has that mean ε, and the sunlight is AM1.5G. The sphere is far smaller than the wavelength, and a value for a range is a mean over photon energy.", "r²SCAN puts the filled d bands of Ag too high, so any transitions from them begin too low, in a true metal by some tenths of an eV.", "The lowest plasmon is taken as the first energy at which ε₁ rises through zero with an ε₂ under 2, or under 5 if that zero is sharp."], "values": {"unscreened_plasma_energy_of_free_electrons_eV": 7.61, "least_unscreened_plasma_energy_over_polarisations_eV": 7.32, "polarisation_of_plasmon_and_onset": "none, as they are those of the mean ε", "lowest_plasmon_eV": null, "interband_onset_eV": null, "reflectance_percent": {"450 nm": 56, "550 nm": 63, "633 nm": 69, "650 nm": 70}, "permittivity_at_633_nm": {"ε1": -9.5, "ε2": 8.5}, "interband_ε2": {"0.5 eV": 27, "0.75 eV": 18, "1 eV": 6.9, "1.25 eV": 4.4, "1.5 eV": 4.7, "2 eV": 7.7, "3 eV": 5.7, "5 eV": 3.2}, "plasmonic_quality_−ε1/ε2_at_633_nm": 1.1, "colour_CIELAB": {"L*": 84, "a*": 1, "b*": 6, "C*": 7}, "sunlight_absorbed_by_an_opaque_piece_percent": 24, "daylight_through_a_10_nm_film_percent": 42, "width_of_hyperbolic_range_eV": 0.0, "absorption_of_a_small_sphere_in_water_um2_per_um3": {"400 to 700 nm": 32, "700 to 1350 nm": 3.2}, "mean_interband_ε2_from_800_to_2500_nm": 11}, "structure": {"cell": {"a": 4.625, "b": 5.536, "c": 8.043}, "sites": [["Pd", "2a", 0, 0, 0], ["Ag", "2d", 0.5, 0, 0.5], ["Ag", "8l", 0, 0.2518, 0.3336]], "relaxed_in": "r²SCAN", "starting_structure": "a calculated one from the Alexandria database"}, "ground_state": {"method": "r²SCAN", "program": "dft", "energy_above_hull_meV_per_atom": 80, "magnetic_order": "none"}, "notes_on_the_results": {"notes": ["The free electrons' plasma energy is 7.61 eV (7.3 along a, 8.1 along b and 7.4 along c). The mean ε₁ first rises through zero at 5.89 eV, but with an ε₂ of 2.6 that is too damped to count as a plasmon. With such a loss a zero counts only if its width is under a fifth of its energy, and this one's width is more than that energy. The mean ε has no plasmon up to 24 eV.", "Up to 8 eV, the mean ε₂ of the transitions between bands has a local peak of 7.7 at 2.1 eV. It is already over 1 at 0.3 eV, the lowest energy that is looked at, so no onset is given.", "At 633 nm, depending on the polarisation, it reflects 70% along a, 70% along b and 66% along c, a contrast of 4 points.", "Between 0.5 and 5 eV, a small sphere of it in water absorbs with its most prominent peak at 4.60 eV, where its cross-section for each volume is 105 μm² per μm³ and ε is −1.8 + 3.5i for the polarisation that absorbs most. The sphere's plasmon needs ε₁ near −3.5 and a small ε₂.", "From 5.79 eV to 6.11 eV, ε₁ is negative for one polarisation and positive for another. But to count as hyperbolic it has to be larger in size than ε₂ in both, and no such range is 0.05 eV wide. Within that stretch it comes nearest at 5.88 eV, where ε is −0.01 + 2.6i along a, 0.10 + 2.6i along b and −0.11 + 2.7i along c.", "The remaining notes are on the crystal's structure and ground state.", "The crystal lies 80 meV per atom above another structure of this formula, one from Alexandria in space group Cmmm."]}, "run_times": {"this_property": ["r²SCAN single point with independent-particle optics (6 atoms, 576 k-points, 288-point k-mesh for the optics, 95 bands, k·p interpolation between the k-points): 43 s on 4 vCPUs (AMD EPYC)."]}}